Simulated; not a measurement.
{"formula": "Y3Fe4B4C3", "space_group": "I4/mmm", "property": "magnetocrystalline anisotropy and orbital moments", "method": {"name": "r²SCAN with spin–orbit coupling, in the projected form, by second variation, summed by tetrahedra, without the spins' canting", "program": "dft", "known_error": "On 20 ferromagnetic metals in our tests, given their measured structures and orders, it had the measured easy direction for 16 and the anisotropy constant within a factor of two for 10, but another order can reverse its sign. r²SCAN has no unique form for spins that can tilt. On 60 random magnets with small cells, in the DFT code but with smearing, older PAW data and coarser k-meshes, the spin–orbit part in its multicollinear form, which we trust less, differed from the projected form's by a median of 21%, and had the other sign for 6."}, "notes": ["The anisotropy is for 0 K, and includes the dipolar energy. We haven't tested the orbital moments against measurements.", "An element's sites are numbered as they come in the structure.", "The remaining notes are on the crystal's structure and ground state.", "r²SCAN puts the magnetic metals Cr, Fe and Co too low in energy beside many of their compounds, so one that has been made can seem unstable, most of all where that element is among its competing phases.", "r²SCAN can give a metal moments that are too large, or that the real one lacks, and can choose the wrong order."], "structure": {"cell": {"a": 3.513, "c": 27.269}, "sites": [["Y", "2a", 0, 0, 0], ["Y", "4e", 0, 0, 0.2974], ["Fe", "8g", 0, 0.5, 0.1022], ["B", "4e", 0, 0, 0.1535], ["B", "4e", 0, 0, 0.4461], ["C", "2b", 0, 0, 0.5], ["C", "4e", 0, 0, 0.2072]], "relaxed_in": "r²SCAN", "starting_structure": "a calculated one from the Open Quantum Materials Database"}, "values": {"anisotropy_constant_MJ_per_m3": -0.72, "anisotropy_energy_meV_per_magnetic_atom": -0.19, "easy_plane_at_right_angles_to": "c", "direction_is_clear_of_the_k_point_error": true, "orbital_moments_μB": {"spins along c": {"Y2": -0.001, "Fe": 0.045, "C2": -0.003}, "spins along a": {"Y2": -0.005, "Fe": 0.061, "C2": 0.003}}}, "ground_state": {"method": "r²SCAN", "program": "dft", "energy_above_hull_meV_per_atom": 59, "magnetic_order": "antiferromagnetic"}, "notes_on_the_results": {"notes": ["In the calculated order, spins are parallel out to 5.56 Å, and opposed in all of the Fe–Fe pairs at 5.57 Å and in all at 6.10 Å. The real crystal's pattern can be another.", "Spin–orbit coupling is added to the collinear state by second variation. In r²SCAN the spin moments within atomic spheres are Y2 ±0.04, Fe ±2.36, B1 ±0.05, B2 ±0.05, C2 ±0.06 μB.", "The spins lie in the plane at right angles to c. Along c they cost 0.189 meV per magnetic atom more, so K = −0.72 MJ/m³, to within about 0.03 from the k-points and how they are summed.", "In meV per magnetic atom, the energy along a less that along c is made of −0.074 from spin–orbit coupling in second variation with smearing, +0.014 from removing the smearing and −0.129 from the dipolar fields between the atoms (without a sample's shape). Half the change in each element's spin–orbit energy is Y −0.017, Fe −0.056, B +0.000, C +0.000. That splits what two elements cause together equally between them, and would add up to the first part if second order were exact.", "Orbital moments are means over a site's atoms, projected on orthogonalised (Löwdin) atomic orbitals, in second variation, and positive where parallel to the atom's spin.", "The dipolar part is summed over the spin density of the run without spin–orbit coupling. It leaves out each atom's field on itself, taking an atom to be all the points that lie nearest to it.", "In its projected form, r²SCAN sees the spin density only along the direction that is being tested, so a tilt of the spins away from that direction has no exchange field. Symmetry lets the spins cant when they lie along some of these directions. The projected form leaves out the energy of that canting, which can exceed the whole anisotropy, and reverse its sign.", "The finest k-mesh has 1,296 points. The directions' energies are summed on it by tetrahedra, which have no smearing but converge more slowly with the k-mesh. The density, the spin and orbital moments and the elements' shares have a Gaussian smearing of 0.1 eV. The PAW data and the cutoff, of 561 eV, are the defaults of the DFT code."]}, "run_times": {"this_property": ["r²SCAN single point (28 atoms, 162 k-points, spin-polarised): 53 s on 8 vCPUs (Intel Xeon).", "NumPy and SciPy, dipolar sum over the spin density: 19 s on 8 vCPUs (Intel Xeon).", "r²SCAN single point with force-theorem magnetic anisotropy, continued from the converged state, 2 runs (28 atoms, 162 k-points, spin-polarised): 4.3 min and 11 min (1,296-point k-mesh for the non-self-consistent bands) on 8 vCPUs (Intel Xeon).", "Together these used 2.2 vCPU-hours."]}}